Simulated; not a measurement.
{"formula": "KTl2UCl6", "space_group": "C2/m", "property": "electric field gradients and quadrupole couplings", "method": {"name": "r²SCAN+U (U = 1 eV on uranium)", "program": "dft", "known_error": "In our tests on 74 crystals, none a known magnet or with a U, 83 quadrupole couplings lay typically 10% from the measured ones, but small ones can be far off, and in four salts with nearly degenerate d orbitals Fe's Mössbauer splittings were mostly 1.6 to 3 times too large."}, "notes": ["The gradients are for atoms at rest. Vzz is the tensor's principal value of largest size. A coupling is the size of eQVzz/h, for the isotope's tabulated quadrupole moment Q (Stone, IAEA, INDC(NDS)-0833, 2021). A site's number counts its element's sites in the structure's order.", "Spin–orbit coupling is left out, which can move the gradients at and beside Tl and U. In our tests it moved some heavy elements' by next to nothing, and Bi's in Bi₂Se₃ by over half.", "We haven't compared a gradient at Tl with measurement, so the known error doesn't cover it.", "The gradients are those of the magnetic state, whose order, uneven filling of the orbitals or slight distortion can give a site a gradient or an asymmetry that the structure's symmetry forbids. Where it makes a site's atoms differ, the largest is given. An NQR line leaves out the hyperfine field of that order, which would split it.", "The remaining notes are on the crystal's structure and ground state.", "The ground state's moments on uranium are the spins alone, without the orbital moments that spin–orbit coupling brings. The real moments on uranium, and their order, may be quite different, or they may vanish.", "In our tests on UO₂, CeO₂ and CeF₃, the gap in r²SCAN+U was about 1 to 3 eV too narrow (against the measured gaps in Chen and Kaltsoyannis, J. Phys. Chem. C 126, 11426, 2022; Lukens et al., Chemical Science, 2023; and Itoh et al., Journal of Luminescence, 2009).", "With spin–orbit coupling a gap in r²SCAN+U is usually too narrow, so it needn't be nearer the real one than the gap without.", "r²SCAN+U can choose the wrong magnetic order, or give one to a crystal that really has none."], "caution": "The crystal's structure or ground state is in some doubt; see the notes after the results.", "values": {"sites": {"K": {"Vzz_1e21_V_per_m2": -0.87, "asymmetry": 0.34, "isotope": "39K", "quadrupole_coupling_size_MHz": 1.27, "highest_NQR_line_MHz": 0.647}, "Tl": {"Vzz_1e21_V_per_m2": -4.33, "asymmetry": 0.73}, "U": {"Vzz_1e21_V_per_m2": null}, "Cl1": {"Vzz_1e21_V_per_m2": 2.59, "asymmetry": 0.25, "Vzz_axis": "towards a neighbouring U", "isotope": "35Cl", "quadrupole_coupling_size_MHz": 5.13, "highest_NQR_line_MHz": 2.59}, "Cl2": {"Vzz_1e21_V_per_m2": -2.07, "asymmetry": 0.28, "Vzz_axis": "at 87° to its shortest bond (to U)", "isotope": "35Cl", "quadrupole_coupling_size_MHz": 4.1, "highest_NQR_line_MHz": 2.07}}}, "structure": {"cell": {"a": 13.272, "b": 7.755, "c": 7.972, "beta": 123.62}, "sites": [["K", "2a", 0, 0, 0], ["Tl", "4i", 0.2471, 0, 0.7144], ["U", "2d", 0, 0.5, 0.5], ["Cl", "4i", 0.2722, 0, 0.1484], ["Cl", "8j", 0.0778, 0.2534, 0.3447]], "relaxed_in": "r²SCAN+U (U = 1 eV on uranium)", "starting_structure": "a calculated one from the Alexandria database"}, "ground_state": {"method": "r²SCAN+U", "program": "dft", "energy_above_hull_meV_per_atom": 42, "magnetic_order": "ferromagnetic", "kind_of_order_is_decided_in_this_method": false}, "notes_on_the_results": {"notes": ["In 10²¹ V/m², Vzz comes out as +6.19 (asymmetry 0.60) at U. That isn't given as a value, since the f shell may be partly filled, and this calculation can't be relied on for which of its orbitals are filled.", "By Löwdin's projections, Cl1's p orbital along the axis of Vzz holds 1.79 electrons, and the two across it 1.87 each on average; Cl2's p orbital along the axis of Vzz holds 1.87 electrons, and the two across it 1.81 each on average. These counts move charge from anions to cations, so they compare only between sites with like neighbours, and to about 0.03 electron. In our tests an imbalance of under 0.2 electron followed the gradient poorly.", "The remaining notes are on the crystal's structure and ground state.", "The magnetic order is undecided, since the lowest states are too close to rank with confidence. The spins lie 7.7 Å or more apart and hardly couple, so they would be paramagnetic at all but the lowest temperatures.", "The electrons with a U may settle in several states, and this is the lowest that a search found in this cell."]}, "run_times": {"this_property": ["r²SCAN+U single point with electric field gradients (10 atoms, 128 k-points, spin-polarised): 25 s on 16 vCPUs (Intel Xeon).", "r²SCAN+U single point (10 atoms, 128 k-points, spin-polarised): 38 s on 16 vCPUs (Intel Xeon).", "Together these used 17 vCPU-minutes."]}}